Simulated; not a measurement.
{"formula": "Ca3Cr2Si3O12", "space_group": "Ia-3d", "property": "relaxed structure and ground state", "method": {"name": "r²SCAN+U (U = 1 eV on Cr)", "program": "dft", "in_general": "The crystal is relaxed with density functional theory in a plane-wave PAW code, using r²SCAN+U, with spin. That is r²SCAN, a meta-GGA functional, with Dudarev's U of 1.4 eV on Ti, 1 eV on V, 1 eV on Cr, 1.7 eV on Mn, 2.5 eV on Fe, 2.3 eV on Co, 2.4 eV on Ni, 2.7 eV on Mo and 3 eV on W. DFT starts from a learned potential's guess (PET-MAD or PET-OMat) where that lies near the starting structure, and from the starting structure too where the guess goes far. A few collinear magnetic orders are tried wherever a moment survives, and the relaxation keeps the starting symmetry unless such an order, or an order of the orbitals, lowers it. All this is at 0 K, for perfectly ordered crystals, without zero-point energy, spin–orbit coupling or long-range dispersion forces. Each U acts on the metal's d orbitals, made orthogonal to its neighbours' orbitals. Shinagawa et al. fitted the values to oxides' enthalpies and cathodes' voltages (2026, arXiv:2611.35542), and we refitted V's and Fe's to measured enthalpies, since theirs act on other orbitals and are too strong on these. With a U the d electrons can settle in several states. So where a magnetic ion's electrons have a choice of orbitals, or a magnet has little or no gap, the DFT code searches for the lowest state within the cell. Where its orbitals have less symmetry than the crystal, the atoms are free to follow. Bonding puts some charge into orbitals that are formally empty, most often under 0.4 of an electron for each orbital and spin, but up to about 0.75 in those that point at the anions around trivalent or tetravalent Mn or Ni. So a d shell's printed occupations add up to more than its ion's count, by about 0.3 for a divalent ion in an oxide, 1 for a trivalent one, 2 for a tetravalent one, and 2 to 4.5 where it is formally empty.", "caveats": ["The reference energies of O₂, F₂, Cl₂ and each metal with a U, and most values of U, were fitted to measured formation enthalpies, which may have included this crystal's."]}, "values": {"volume_Å3_per_atom": 10.82, "density_g_per_cm3": 3.84, "formation_energy_eV_per_atom": -3.149, "band_gap_eV": 3.76, "least_direct_gap_eV": 3.76, "magnetic_order": "antiferromagnetic", "net_spin_moment_μB_per_formula_unit": 0.0, "largest_atomic_spin_moment_μB": 2.46}, "structure": {"cell": {"a": 12.008}, "sites": [["Ca", "24c", 0.125, 0, 0.25], ["Cr", "16a", 0, 0, 0], ["Si", "24d", 0.375, 0, 0.25], ["O", "96h", 0.0392, 0.0479, 0.6545]], "relaxed_in": "r²SCAN+U (U = 1 eV on Cr)", "starting_structure": "a measured one from the Crystallography Open Database", "before_relaxation": {"space_group": "Ia-3d", "cell": {"a": 11.997}, "sites": [["Ca", "24c", 0.125, 0, 0.25], ["Cr", "16a", 0, 0, 0], ["Si", "24d", 0.375, 0, 0.25], ["O", "96h", 0.0392, 0.0477, 0.6543]]}}, "measured": ["Measured at an unlisted temperature: a = 11.997 Å (Andrut and Wildner, Physics and Chemistry of Minerals, 2002; COD 9007149). The relaxed volume is 0.3% larger. In the measured cell, the relaxed fractional coordinates put every atom within 0.01 Å of its measured place."], "notes_on_the_results": {"notes": ["Relaxed Ca₃Cr₂Si₃O₁₂: space group Ia-3d, 80 atoms in the primitive cell, 10.82 Å³ per atom, 3.84 g/cm³", "Neighbours: Ca has 8 O (4 at 2.35 and 4 at 2.50 Å). Cr has 6 O at 2.00 Å [CrO₆ octahedron]. Si has 4 O at 1.64 Å [SiO₄ tetrahedron, angles 102 to 113°]. O has 1 Si at 1.64 Å, 1 Cr at 2.00 Å (Si–O–Cr 134°) and 2 Ca at 2.35 and 2.50 Å. The shortest Ca–Si distance is 3.00 Å, Ca–Cr 3.36 Å, Cr–Si 3.36 Å, Ca–Ca 3.68 Å and Si–Si 3.68 Å.", "Formation energy: −3.149 eV per atom, from fcc Ca (space group Fm-3m), Cr's fitted energy, Si (space group Fd-3m) and O₂'s fitted energy.", "Magnetism: antiferromagnetic, with no net moment. Spins are opposed in all of the Cr–Cr pairs at 5.20 Å and in none at 6.00 Å. The spins form alternating (100) layers, 3.0 Å apart. The moments within atomic spheres, whose radii are about 0.4 of each atom's shortest bond and so grow with it, are Cr ±2.46 μB.", "This is the lowest state found from 16 collinear starts. On the structure relaxed from parallel spins, rougher runs with fewer k-points give the states these energies in meV per Cr, by the share of Cr–Cr pairs that are opposed: this order (all at 5.20 Å and none at 6.00 Å), −1.1; 3/4 at 5.20 Å and 1/4 at 6.00 Å, −0.5; half at 5.20 Å and 1/3 at 6.00 Å, −0.1; parallel, 0. With the full k-points, and relaxed only where that promised a gain, this state lies 1.1 meV per Cr below parallel spins. Relaxing this order promised next to no gain, so its structure is the one to which the parallel start relaxed. The list leaves out further states, from +0.1 up.", "Occupations of the d shells' natural orbitals, out of 1 for each spin, with U = 1 eV on Cr: Cr, majority 0.98 × 3, 0.29 × 2 and minority 0.23 × 2, 0.09 × 2, 0.08.", "Band gap (r²SCAN+U): 3.76 eV, direct, at H."]}, "run_times": {"this_calculation": ["The learned potential PET-OMat, first guess at the structure, which DFT may not use (80 atoms): 15 s on 4 vCPUs (Intel Xeon).", "r²SCAN+U single point, 11 runs (spin-polarised): from 16 s (80 atoms, 2×2×2 k-mesh, light settings) to 71 s (80 atoms, 4×4×4 k-mesh) on 16 vCPUs, summing to 5.5 min.", "r²SCAN+U single point, 7 runs (80 atoms, 2×2×2 k-mesh, spin-polarised, light settings): 25 s to 1.8 min each on 4 vCPUs, summing to 5.5 min.", "r²SCAN+U single point (80 atoms, 4×4×4 k-mesh, spin-polarised): 4 s on one H100 GPU.", "r²SCAN+U relaxation (80 atoms, 3×3×3 k-mesh, spin-polarised, 5 steps): 24 s on 16 vCPUs (AMD EPYC).", "r²SCAN+U single point (80 atoms, 2×2×2 k-mesh, light settings): 36 s on 4 vCPUs (Intel Xeon 6975P-C).", "r²SCAN+U single point with band energies, 2 runs (80 atoms, 4×4×4 k-mesh, spin-polarised): 35 s (bands at 2 k-points) and 59 s (bands at 8 k-points) on 16 vCPUs.", "r²SCAN+U single point with band energies (80 atoms, 4×4×4 k-mesh, bands at 8 k-points, spin-polarised): 5 s on one H100 GPU.", "Together these used 2.4 vCPU-hours and 9 s of an H100."]}}